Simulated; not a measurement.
{"formula": "CuZnS2", "space_group": "R3m", "property": "optical response and colour of a metal", "method": {"name": "r²SCAN", "program": "dft", "known_error": "In our tests on 21 metals, its reflectance near 633 nm missed the measured one by 4 percentage points in the median, but by 19 to 28 in copper, TiN and AuAl₂, and in an earlier test by 38 in VN."}, "notes": ["The spectrum is that of independent particles, without local fields or spin–orbit coupling. The free electrons' damping isn't calculated, but taken as 0.1 eV. The transitions between bands are smeared by 0.1 eV, and their lifetimes, which would smooth peaks and dips, are left out.", "A reflectance is a flat surface's at normal incidence, and the colour is that of its mirror reflection in daylight. They and ε are means over polarisations. The film is free-standing and has that mean ε, and the sunlight is AM1.5G. The sphere is far smaller than the wavelength, and a value for a range is a mean over photon energy. The dip is the lowest clear local minimum from 390 to 750 nm, and its place is only rough.", "r²SCAN puts the filled d bands of Cu too high, so any transitions from them begin too low, in a true metal by some tenths of an eV.", "The lowest plasmon is taken as the first energy at which ε₁ rises through zero with an ε₂ under 2, or under 5 if that zero is sharp. The strongest peak of energy loss can lie far higher."], "structure": {"cell": {"a": 3.719, "c": 18.411}, "sites": [["Cu", "3a", 0, 0, 0], ["Zn", "3a", 0, 0, 0.4973], ["S", "3a", 0, 0, 0.3711], ["S", "3a", 0, 0, 0.8754]], "relaxed_in": "r²SCAN", "starting_structure": "a calculated one from the Alexandria database"}, "values": {"unscreened_plasma_energy_of_free_electrons_eV": 3.67, "least_unscreened_plasma_energy_over_polarisations_eV": 3.12, "polarisation_of_plasmon_and_onset": "across c", "lowest_plasmon_eV": 2.01, "interband_onset_eV": null, "width_of_clear_window_above_plasmon_eV": 2.17, "reflectance_percent": {"450 nm": 8, "550 nm": 3, "633 nm": 32, "650 nm": 48}, "permittivity_at_633_nm": {"ε1": -0.22, "ε2": 0.57}, "dip_in_reflectance": {"wavelength_nm": 540, "reflectance_percent": 3}, "interband_ε2": {"0.5 eV": 31, "0.75 eV": 13, "1 eV": 6.9, "1.25 eV": 4.9, "1.5 eV": 1.6, "2 eV": 0.43, "3 eV": 0.75, "5 eV": 2.5}, "plasmonic_quality_−ε1/ε2_at_633_nm": 0.39, "colour_CIELAB": {"L*": 31, "a*": 42, "b*": -3, "C*": 42}, "sunlight_absorbed_by_an_opaque_piece_percent": 50, "daylight_through_a_10_nm_film_percent": 93, "width_of_hyperbolic_range_eV": 0.0, "absorption_of_a_small_sphere_in_water_um2_per_um3": {"400 to 700 nm": 8.6, "700 to 1350 nm": 40}, "mean_interband_ε2_from_800_to_2500_nm": 9.5}, "ground_state": {"method": "r²SCAN", "program": "dft", "energy_above_hull_meV_per_atom": 47, "magnetic_order": "none"}, "notes_on_the_results": {"notes": ["The free electrons' plasma energy is 3.67 eV (3.9 across c and 3.1 along c). The plasmon is given for light polarised across c, where the crystal conducts best. With the transitions between bands, the lowest plasmon lies at 2.01 eV, where that polarisation's ε₁ rises through zero and ε₂, with the free electrons' part, is 0.62. By axis, the lowest plasmons are: 2.01 eV across c and 1.92 eV along c.", "Up to 8 eV, the mean ε₂ of the transitions between bands has local peaks of 0.86 at 3.1 eV and 11 at 6.2 eV. For light polarised across c, the ε₂ of the transitions between bands is already over 1 at 0.3 eV, the lowest energy that is looked at, so no onset is given. But it falls under 1 higher up. Counting only energies below 5 eV, it stays there longest from 1.57 eV, and that stretch ends at 4.18 eV. It stays under 1 from the plasmon up to 4.18 eV, which is a clear window of 2.17 eV.", "At 633 nm, by axis, ε is −0.42 + 0.50i across c and 0.18 + 0.71i along c. Depending on the polarisation, it reflects 42% across c and 12% along c, a contrast of 29 points by the unrounded values.", "Between 0.5 and 5 eV, a small sphere of it in water absorbs with its most prominent peak at 1.69 eV, where its cross-section for each volume is 174 μm² per μm³ and ε is −3.5 + 0.78i for the polarisation that absorbs most. The sphere's plasmon needs ε₁ near −3.5 and a small ε₂.", "From 1.92 eV to 2.00 eV, ε₁ is negative for one polarisation and positive for another. But to count as hyperbolic it has to be larger in size than ε₂ in both, and no such range is 0.05 eV wide. Within that stretch it comes nearest at 1.98 eV, where ε is −0.24 + 0.54i across c and 0.29 + 0.67i along c."]}, "run_times": {"this_property": ["r²SCAN single point with independent-particle optics (4 atoms, 864 k-points, 45 bands, k·p interpolation between the k-points): 34 s on 4 vCPUs (AMD EPYC)."]}}